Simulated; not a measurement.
{"formula": "Ru2MnSi", "space_group": "Fm-3m", "property": "relaxed structure and ground state", "method": {"name": "LDA", "program": "dft", "in_general": "The crystal is relaxed with density functional theory in a plane-wave PAW code, using LDA, the local density approximation, with spin. DFT starts from a learned potential's guess (PET-MAD or PET-OMat) where that lies near the starting structure, and from the starting structure too where the guess goes far. A few collinear magnetic orders are tried wherever a moment survives, and the relaxation keeps the starting symmetry unless such an order lowers it. All this is at 0 K, for perfectly ordered crystals, without zero-point energy, spin–orbit coupling, a Hubbard U or long-range dispersion forces.", "caveats": ["Its PAW files were made for PBE, and in tests two programs' LDA formation energies typically differed by 0.01 eV per atom, and by 0.02 in oxides."]}, "structure": {"cell": {"a": 5.802}, "sites": [["Ru", "8c", 0.25, 0.25, 0.25], ["Mn", "4a", 0, 0, 0], ["Si", "4b", 0.5, 0.5, 0.5]], "relaxed_in": "LDA", "starting_structure": "a calculated one from the Materials Cloud three-dimensional crystals database, as copied in the data set Massive Atomic Diversity", "before_relaxation": {"space_group": "Fm-3m", "cell": {"a": 5.844}, "sites": [["Ru", "8c", 0.25, 0.25, 0.25], ["Mn", "4a", 0, 0, 0], ["Si", "4b", 0.5, 0.5, 0.5]]}}, "values": {"volume_Å3_per_atom": 12.21, "density_g_per_cm3": 9.7, "formation_energy_eV_per_atom": -0.387, "band_gap_eV": 0.0, "magnetic_order": "antiferromagnetic", "net_spin_moment_μB_per_formula_unit": 0.0, "largest_atomic_spin_moment_μB": 2.75}, "notes_on_the_results": {"notes": ["Relaxed Ru₂MnSi: space group Fm-3m, 4 atoms in the primitive cell, 12.21 Å³ per atom, 9.70 g/cm³", "Neighbours: Ru has 4 Mn at 2.51 Å, 4 Si at 2.51 Å and 6 Ru at 2.90 Å. Mn has 8 Ru at 2.51 Å and 6 Si at 2.90 Å. Si has 8 Ru at 2.51 Å and 6 Mn at 2.90 Å.", "Formation energy: −0.387 eV per atom, from hcp Ru (space group P6_3/mmc), α-Mn (space group I-43m) and Si (space group Fd-3m).", "Magnetism: antiferromagnetic, with no net moment. Spins are opposed in half of the Mn–Mn pairs at 4.10 Å and in all at 5.80 Å. The spins form alternating (111) layers, 3.3 Å apart. The moments within atomic spheres, whose radii are about 0.4 of each atom's shortest bond and so grow with it, are Ru ±0.08, Mn ±2.75 μB.", "This is the lowest state found from eight collinear starts. On the structure relaxed from parallel spins, rougher runs with fewer k-points give the states these energies in meV per Mn, by the share of Mn–Mn pairs that are opposed: this order (half at 4.10 Å and all at 5.80 Å), −35; parallel, 0; 2/3 at 4.10 Å and none at 5.80 Å, +55; 2/3 at 4.10 Å and 1/3 at 5.80 Å, +67. With each relaxed and with the full k-points, this state lies 37 meV per Mn below parallel spins. The list leaves out the state without moments, which lies at +757.", "Band gap (LDA): none, so it is a metal. The density of states at the Fermi level, averaged over about 0.1 eV, is 0.60 per eV per atom."]}, "run_times": {"this_calculation": ["LDA single point, 12 runs: from 3 s (4 atoms, 6×6×6 k-mesh, spin-polarised) to 15 s (16 atoms, 216 k-points, spin-polarised, light settings) on 4 vCPUs, summing to 93 s.", "LDA relaxation, 2 runs (4 atoms, spin-polarised, 4 steps): 4 s (9×9×9 k-mesh) and 15 s (16×16×16 k-mesh) on 4 vCPUs.", "LDA relaxation (8 atoms, 500 k-points, spin-polarised, 4 steps): 6 s on 16 vCPUs (Intel Xeon).", "LDA single point with band energies (8 atoms, 864 k-points, bands at 213 k-points, spin-polarised): 11 s on 16 vCPUs (AMD EPYC).", "Together these used 12 vCPU-minutes."]}}